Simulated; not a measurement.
{"material": "amorphous SiO₂/largely crystalline HfO₂ with an oxide layer of 75% Ge and 25% B", "family": "dipole layers between amorphous silica and largely crystalline hafnia", "design": {"dopant": "Ge", "codopant": "B", "share": 25}, "added_cations_1e14_per_cm2": {"B": 1.81, "Ge": 5.44}, "method": "Learned potentials made this structure. NEP89 quenched the two films, and PET-MAD relaxed them, and then, with every mass set to 25 u, melted the middle of the stack at 5000 K, held it at 3200 K for 4.5 ps, cooled it to 1400 K in 9 ps and then to 100 K, and relaxed it. r²SCAN at 500 eV (PAW, Γ point, dipole correction) then relaxed it for up to 12 steps, towards 0.12 eV/Å. Atoms tagged 0 stayed where the potentials put them, and those tagged 2 moved as one body. The undoped stacks' and crystalline oxides' values were calculated beforehand in the DFT code, with the same PAW files. A threshold shift is the vacuum step of a blank, which is the same stack with a layer of HfO₂, less this stack's.", "check_against_measurements": "This method missed its check: for six elements, differences between mean shifts were 0.32 V off, where 0.25 was allowed and predicting no change gives 0.44. That supports a large change's direction, and not its size. The other quantities are unchecked. No measured shift was compared for B. No measured shift was compared for Ge.", "limits": "There is no silicon channel, gate metal or fixed charge, and the layer was put at the interface by hand. The potentials have no explicit long-range electrostatics. PET-MAD's energies favour large dipoles more than r²SCAN's do, so it probably exaggerates differences between layers. The slab's free faces can set its gap. The melt's height is fixed by an assumed volume for each oxide, which the added thickness mostly repeats.", "note": "This is one small glass. Its step scatters from glass to glass by 0.6 to 1.2 V, depending on the layer, so only the mean of many is a prediction. A state's shares are as the DFT code divides it among the atoms, and another division would give other shares.", "zero_of_the_shifts": "The blank only adds HfO₂ to HfO₂, which should shift nothing, yet its vacuum step lies 0.26 ± 0.05 V from that of the stack with no layer, for an unknown cause. So the zero of these shifts is unsure by about that much, and those from the blank were mostly more negative than the measured ones. This layer's mean shift is negative from the blank and positive from the stack with no layer, so the calculation doesn't show which way it moves a threshold.", "threshold_shift_of_all_cells_V": {"mean": -0.161, "standard_error": 0.087, "cells": 124, "mean_from_the_stack_with_no_layer": 0.099}, "r2SCAN": {"vacuum_step_hafnia_less_silica_eV": -2.649, "slab_gap_eV": 3.174, "highest_filled_state_shares": {"Si": 0.0, "O": 0.96, "Hf": 0.02, "Ge": 0.02, "B": 0.01}, "lowest_empty_state_shares": {"Si": 0.0, "O": 0.41, "Hf": 0.56, "Ge": 0.04, "B": 0.0}, "threshold_shift_V": 0.956, "largest_force_left_eV_per_angstrom": 0.058, "dopants": {"B": {"effective_coordination_number": 2.44, "oxygen_bond_angstrom": 1.309, "share_of_its_oxygens_on_Si": 0.4, "share_of_its_oxygens_on_Hf": 0.2}, "Ge": {"effective_coordination_number": 4.08, "oxygen_bond_angstrom": 1.764, "share_of_its_oxygens_on_Si": 0.19, "share_of_its_oxygens_on_Hf": 0.67}}, "Si_O_Si_bridges": 43, "oxygens_on_one_Si": 10, "O_O_bonds": 0}, "structure_from_the_learned_potentials": {"cell_angstrom": [10.5, 10.5, 29.0], "elements": "Si O O O O O Si O O O O O Si Si O Si O O O Si O O O Si O Si Si Si O O Si Si O Si Si Si O O O Si Si O Si O O Si O O O O O Si O Si O O O O Si O Si O Si O O O O O O O O O O O O O O O Hf Hf O O O O O Hf Hf Hf Hf O O O O O O O Hf O Hf Hf O Hf O Hf Hf O O O O O Hf O O O O O O Hf O O O Hf O O Hf Hf O Hf O O Hf O Hf Hf O Hf O O O O O O Hf Hf O O O O O O O Ge Ge B O O O O O O Ge B Ge Ge O Ge O", "tags": "11011111001111111000010010000111011000100000100000101010101000101110011111122212122121211121221121222221222111211212211212111112221221221112221111111111111111111111111", "positions_angstrom": [[0.926, 2.215, 11.296], [2.164, 3.256, 11.055], [5.498, 1.942, 7.76], [5.271, 7.505, 11.777], [5.885, 1.945, 11.551], [3.559, 7.927, 9.859], [2.492, 6.787, 9.434], [8.751, 7.391, 11.143], [8.62, 5.064, 6.66], [3.021, 6.167, 7.966], [2.84, 9.395, 13.251], [5.503, 3.446, 13.814], [4.926, 8.464, 10.524], [6.463, 2.372, 13.01], [4.422, 4.946, 11.732], [9.341, 3.815, 12.782], [6.407, 1.066, 13.963], [2.45, 4.68, 5.757], [6.457, 4.384, 7.989], [3.416, 8.642, 6.221], [3.221, 0.674, 7.4], [8.45, 5.81, 9.099], [1.993, 8.897, 7.017], [6.089, 3.212, 6.937], [9.671, 4.429, 14.221], [8.752, 9.887, 7.282], [2.376, 6.126, 6.451], [6.188, 8.374, 7.772], [5.011, 3.895, 5.934], [3.897, 1.538, 9.869], [2.812, 4.614, 11.728], [4.57, 1.043, 11.265], [9.232, 0.253, 5.982], [8.341, 5.859, 10.696], [0.491, 0.497, 15.521], [0.744, 7.982, 7.543], [3.233, 3.182, 7.752], [9.786, 8.64, 7.454], [1.072, 7.518, 9.075], [7.53, 5.58, 7.776], [8.826, 3.444, 6.561], [0.48, 1.343, 7.6], [0.002, 1.269, 6.04], [3.533, 9.895, 5.19], [2.256, 5.771, 10.687], [3.462, 3.5, 6.153], [7.404, 2.807, 6.09], [4.726, 8.61, 7.154], [8.807, 0.345, 8.601], [3.287, 2.171, 5.246], [7.142, 6.769, 17.287], [3.953, 1.818, 8.301], [1.394, 0.711, 11.704], [2.821, 0.724, 5.793], [9.839, 1.626, 15.662], [9.991, 2.781, 5.633], [3.66, 1.259, 12.61], [9.069, 2.975, 8.103], [5.652, 5.958, 12.068], [6.768, 6.92, 7.354], [9.789, 1.638, 8.66], [0.836, 6.633, 6.613], [2.299, 0.411, 13.002], [7.237, 9.408, 7.108], [4.843, 9.97, 11.086], [10.446, 2.0, 10.051], [9.3, 4.871, 11.537], [3.229, 7.18, 5.54], [1.272, 0.677, 5.279], [6.805, 5.545, 11.021], [7.918, 3.016, 12.814], [6.093, 8.458, 9.385], [4.068, 7.336, 17.742], [8.464, 5.071, 20.042], [8.911, 1.838, 20.186], [10.038, 5.362, 23.76], [1.981, 5.367, 23.8], [7.549, 3.619, 21.992], [3.016, 3.757, 15.138], [0.833, 0.112, 23.38], [5.935, 5.12, 19.094], [10.075, 3.611, 21.803], [1.982, 8.861, 23.8], [6.754, 7.492, 19.626], [4.783, 5.373, 23.741], [10.238, 0.233, 19.71], [3.413, 8.866, 22.265], [10.031, 3.752, 19.55], [9.381, 3.544, 15.991], [1.338, 7.28, 18.004], [4.784, 1.873, 23.743], [1.177, 9.27, 19.475], [10.075, 7.113, 21.804], [4.824, 7.118, 21.783], [0.827, 2.071, 19.116], [6.029, 2.066, 19.509], [8.666, 5.369, 22.288], [2.494, 4.431, 13.326], [8.666, 1.869, 22.287], [0.833, 7.114, 23.382], [7.551, 7.121, 21.992], [6.074, 0.121, 23.375], [4.783, 8.87, 23.739], [2.557, 9.043, 17.977], [0.835, 3.613, 23.382], [2.295, 0.113, 21.982], [4.823, 3.616, 21.787], [10.384, 4.86, 17.188], [9.226, 7.034, 18.538], [3.6, 3.473, 17.981], [6.076, 3.62, 23.374], [1.594, 0.933, 14.358], [3.874, 8.835, 19.906], [7.223, 5.371, 23.804], [3.559, 1.863, 20.166], [2.298, 3.616, 21.985], [10.038, 8.869, 23.759], [7.935, 8.647, 18.167], [3.998, 2.061, 15.593], [1.985, 1.862, 23.799], [4.387, 7.355, 14.619], [6.076, 7.121, 23.372], [1.569, 3.002, 16.219], [2.606, 8.433, 16.012], [4.841, 6.946, 19.634], [4.647, 3.634, 19.621], [3.625, 0.284, 18.085], [3.414, 1.866, 22.268], [7.226, 1.872, 23.81], [7.547, 0.122, 21.993], [2.348, 1.966, 17.782], [7.223, 8.872, 23.805], [3.414, 5.368, 22.267], [4.884, 0.284, 19.677], [2.295, 7.116, 21.98], [8.665, 8.872, 22.286], [9.124, 8.95, 20.15], [9.029, 0.08, 18.168], [0.628, 5.358, 19.87], [4.822, 0.119, 21.786], [10.043, 1.863, 23.756], [10.074, 0.109, 21.8], [0.185, 7.306, 19.774], [7.594, 1.519, 18.348], [4.665, 5.053, 15.764], [6.528, 10.085, 18.775], [0.022, 2.767, 12.494], [2.28, 5.682, 15.984], [1.353, 0.226, 16.936], [8.749, 3.145, 17.974], [4.871, 9.93, 15.484], [7.522, 5.98, 18.806], [5.445, 1.081, 15.437], [9.754, 8.544, 15.657], [8.614, 8.787, 16.312], [6.368, 5.924, 13.541], [0.299, 8.481, 12.143], [6.559, 1.449, 16.691], [7.451, 4.141, 15.767], [10.315, 7.26, 15.57], [3.783, 6.663, 16.122], [9.827, 7.942, 11.65], [0.702, 6.299, 16.685], [6.185, 4.757, 14.82], [3.656, 5.398, 20.191], [3.676, 8.956, 14.693], [10.452, 9.556, 15.043]]}, "structure_after_r2SCAN": {"cell_angstrom": [10.5, 10.5, 29.0], "elements": "Si O O O O O Si O O O O O Si Si O Si O O O Si O O O Si O Si Si Si O O Si Si O Si Si Si O O O Si Si O Si O O Si O O O O O Si O Si O O O O Si O Si O Si O O O O O O O O O O O O O O O Hf Hf O O O O O Hf Hf Hf Hf O O O O O O O Hf O Hf Hf O Hf O Hf Hf O O O O O Hf O O O O O O Hf O O O Hf O O Hf Hf O Hf O O Hf O Hf Hf O Hf O O O O O O Hf Hf O O O O O O O Ge Ge B O O O O O O Ge B Ge Ge O Ge O", "tags": "11011111001111111000010010000111011000100000100000101010101000101110011111122212122121211121221121222221222111211212211212111112221221221112221111111111111111111111111", "positions_angstrom": [[0.945, 2.228, 11.245], [2.175, 3.274, 11.022], [5.498, 1.942, 7.76], [5.268, 7.489, 11.713], [5.857, 1.965, 11.456], [3.536, 7.959, 9.837], [2.483, 6.803, 9.42], [8.685, 7.329, 11.233], [8.62, 5.064, 6.66], [3.021, 6.167, 7.966], [2.778, 9.342, 13.089], [5.599, 3.43, 13.709], [4.913, 8.474, 10.494], [6.501, 2.338, 12.896], [4.388, 4.941, 11.712], [9.366, 3.762, 12.698], [6.344, 1.008, 13.813], [2.45, 4.68, 5.757], [6.457, 4.384, 7.989], [3.416, 8.642, 6.221], [3.221, 0.674, 7.4], [8.421, 5.832, 9.112], [1.993, 8.897, 7.017], [6.089, 3.212, 6.937], [9.618, 4.445, 14.124], [8.752, 9.887, 7.282], [2.376, 6.126, 6.451], [6.188, 8.374, 7.772], [5.011, 3.895, 5.934], [3.852, 1.515, 9.857], [2.782, 4.637, 11.71], [4.55, 1.034, 11.237], [9.232, 0.253, 5.982], [8.323, 5.815, 10.705], [0.21, 0.453, 15.298], [0.744, 7.982, 7.543], [3.233, 3.182, 7.752], [9.786, 8.64, 7.454], [1.058, 7.52, 9.074], [7.53, 5.58, 7.776], [8.826, 3.444, 6.561], [0.48, 1.343, 7.6], [0.002, 1.269, 6.04], [3.533, 9.895, 5.19], [2.235, 5.801, 10.681], [3.462, 3.5, 6.153], [7.404, 2.807, 6.09], [4.726, 8.61, 7.154], [8.807, 0.345, 8.601], [3.287, 2.171, 5.246], [6.577, 6.848, 16.981], [3.953, 1.818, 8.301], [1.4, 0.707, 11.569], [2.821, 0.724, 5.793], [9.562, 1.588, 15.323], [9.991, 2.781, 5.633], [3.62, 1.218, 12.576], [9.069, 2.975, 8.103], [5.612, 5.952, 12.044], [6.768, 6.92, 7.354], [9.789, 1.638, 8.66], [0.836, 6.633, 6.613], [2.237, 0.36, 12.891], [7.237, 9.408, 7.108], [4.86, 9.969, 11.073], [10.41, 2.06, 10.048], [9.332, 4.802, 11.447], [3.229, 7.18, 5.54], [1.272, 0.677, 5.279], [6.812, 5.451, 11.09], [7.988, 2.896, 12.703], [6.095, 8.46, 9.378], [3.684, 7.428, 17.547], [7.922, 5.113, 19.748], [8.361, 1.912, 19.964], [9.464, 5.461, 23.506], [1.407, 5.467, 23.545], [6.975, 3.719, 21.737], [2.726, 3.736, 15.14], [0.259, 0.211, 23.126], [5.423, 5.207, 18.82], [9.501, 3.711, 21.549], [1.408, 8.96, 23.545], [6.274, 7.563, 19.349], [4.208, 5.473, 23.487], [9.722, 0.32, 19.465], [2.839, 8.966, 22.011], [9.572, 3.88, 19.33], [9.311, 3.494, 15.841], [0.944, 7.348, 17.865], [4.21, 1.972, 23.489], [0.649, 9.361, 19.278], [9.501, 7.213, 21.549], [4.25, 7.218, 21.528], [0.33, 2.147, 19.023], [5.518, 2.168, 19.291], [8.092, 5.469, 22.033], [2.43, 4.472, 13.305], [8.091, 1.969, 22.033], [0.259, 7.214, 23.128], [6.977, 7.221, 21.738], [5.5, 0.221, 23.121], [4.208, 8.97, 23.485], [2.097, 9.116, 17.762], [0.26, 3.712, 23.128], [1.721, 0.213, 21.727], [4.249, 3.716, 21.532], [10.174, 4.878, 17.132], [8.7, 7.081, 18.304], [3.175, 3.497, 17.636], [5.501, 3.72, 23.12], [1.444, 0.796, 14.243], [3.379, 8.925, 19.683], [6.648, 5.47, 23.55], [2.998, 1.98, 19.861], [1.723, 3.716, 21.73], [9.464, 8.969, 23.505], [7.459, 8.743, 17.898], [3.759, 2.092, 15.228], [1.41, 1.962, 23.545], [4.132, 7.369, 14.592], [5.501, 7.22, 23.117], [1.146, 2.979, 16.084], [2.209, 8.73, 15.835], [4.362, 7.038, 19.435], [4.144, 3.735, 19.341], [3.193, 0.361, 17.858], [2.84, 1.965, 22.013], [6.651, 1.972, 23.555], [6.973, 0.222, 21.739], [1.871, 1.977, 17.739], [6.648, 8.972, 23.551], [2.839, 5.468, 22.013], [4.425, 0.379, 19.43], [1.72, 7.216, 21.726], [8.091, 8.971, 22.032], [8.575, 9.041, 19.886], [8.53, 0.169, 17.915], [0.12, 5.495, 19.755], [4.248, 0.219, 21.532], [9.468, 1.962, 23.502], [9.499, 0.209, 21.546], [-0.344, 7.412, 19.538], [7.14, 1.643, 18.143], [4.531, 4.96, 15.678], [6.045, 10.19, 18.529], [0.095, 2.753, 12.498], [2.103, 5.725, 15.924], [0.867, 0.306, 16.849], [8.466, 3.12, 17.74], [4.695, 9.957, 15.348], [7.02, 6.066, 18.496], [5.212, 1.118, 15.15], [9.487, 8.495, 15.487], [8.341, 8.742, 16.136], [6.211, 6.006, 13.563], [0.157, 8.675, 12.035], [6.183, 1.653, 16.468], [7.411, 4.261, 15.708], [10.059, 7.21, 15.416], [3.732, 6.525, 16.039], [9.723, 8.011, 11.633], [0.486, 6.295, 16.536], [6.114, 4.756, 14.752], [3.146, 5.476, 19.931], [3.446, 8.976, 14.639], [10.165, 9.506, 14.865]]}, "run_times": ["melt and quench of 2 cells with the learned potential PET-MAD, 64 runs (167 atoms): 2,628 to 5,734 s each on 4 vCPUs (AMD EPYC, Intel Xeon).", "r²SCAN relaxation, 127 runs (167 atoms): 89 to 947 s each on 16 vCPUs (AMD EPYC, Intel Xeon).", "HSE06 single point, 4 runs (167 atoms): 550 to 1,149 s each on 16 vCPUs (AMD EPYC, Intel Xeon)."]}